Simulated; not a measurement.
{"formula": "Ca2LaScS4", "space_group": "P2/m", "property": "orbital make-up of the electronic states", "method": {"name": "r²SCAN, with Löwdin's projections of the states", "program": "our DFT code", "known_error": "In our tests on 61 crystals, our DFT code and VASP agreed within 0.05 eV on a centre and 1 point on a share nine times in ten, but another choice of orbitals often changes a share by 10 to 60% of itself, and typically moves a centre by 0.1 eV, or by 0.3 for an early metal's d and 0.7 for a metal's p."}, "notes": ["Our DFT code projects the states on free atoms' orbitals, made orthogonal by Löwdin's method, and our own script averages over energy, so counts and shares are approximate.", "A shell's centre is the mean energy of the middle 80% of its filled states, over all its element's atoms, and its marks are the means around their 10% and 90% points. Its count includes its share of the bonds, so a formally empty shell has one too.", "Energies are from the Fermi level, and states are counted down to −12 eV, or −17 for La 5d, Sc 3d and S 3p. A shell may have gaps between its marks, so its centre is a mean and needn't be a level. Weight in a distant band can pull a mark far out, and the centre too.", "Densities of states are of both spins, and are converged to about 5%, except beside narrow peaks and in dips. Those at the Fermi level are averaged over about 0.1 eV, so beside a steep edge they take in its tail.", "The rest of the states lies in shells that aren't named, such as most elements' outer s, or in no orbital, as between the atoms. Most metals' empty p shells aren't projected on, so their neighbours' counts and shares take in part of that weight.", "The empty d shell of Ca is projected on for the shares, and not for the counts.", "The d shells of Ca, La and Sc are wide enough to take in part of the neighbours' states, so their weight in the filled states and at the Fermi level can be too high.", "The f shell of La is empty in the free atom, so its count is mixed in from other states, and its weight in the filled states and at the Fermi level depends much on the projection."], "structure": {"cell": {"a": 6.865, "b": 3.956, "c": 6.946, "beta": 109.07}, "sites": [["Ca", "1a", 0, 0, 0], ["Ca", "1e", 0.5, 0.5, 0], ["La", "1f", 0, 0.5, 0.5], ["Sc", "1g", 0.5, 0, 0.5], ["S", "2m", 0.2676, 0, 0.7525], ["S", "2n", 0.2688, 0.5, 0.2596]], "relaxed_in": "r²SCAN", "starting_structure": "a calculated one from the Alexandria database"}, "values": {"filled_shells": {"La 5d": {"electrons_per_atom": 2.2, "centre_eV": null, "lower_mark_eV": null, "upper_mark_eV": -0.3}, "La 4f": {"electrons_per_atom": 0.2, "centre_eV": -3.35, "lower_mark_eV": -5.2, "upper_mark_eV": -0.2}, "Sc 3d": {"electrons_per_atom": 1.8, "centre_eV": -3.05, "lower_mark_eV": null, "upper_mark_eV": -0.1}, "S 3p": {"electrons_per_atom": 5.0, "centre_eV": -4.74, "lower_mark_eV": -5.9, "upper_mark_eV": -3.9}}, "states_at_the_fermi_level_per_eV_per_atom": 0.43, "mean_states_per_eV_per_atom_in_ranges_from_the_fermi_level": {"−1.5 to 0 eV": 0.17, "−0.3 to 0 eV": 0.39, "0 to 0.3 eV": 0.45, "0 to 1.5 eV": 0.76}, "shares_at_the_fermi_level_percent": {"Sc 3d": 43, "La 5d": 24, "Ca 3d": 15, "S 3p": 7, "La 4f": 4, "the rest": 6}, "states_at_the_fermi_level_per_eV_per_atom_of_its_element": {"Ca 3d": 0.26, "La 5d": 0.83, "La 4f": 0.15, "Sc 3d": 1.48, "S 3p": 0.058}}, "ground_state": {"method": "r²SCAN", "program": "our DFT code", "energy_above_hull_meV_per_atom": 98, "magnetic_order": "none"}, "notes_on_the_results": {"notes": ["Part of La 5d lies far down, among the s bands, which pull its lower mark down to −12.1 eV, and can pull its centre too, which comes out at −4.37 eV, so neither is given as a value.", "Part of Sc 3d lies far down, among the s bands, which pull its lower mark down to −8.3 eV, so that isn't given as a value.", "Within 1.5 eV of the Fermi level the density of states, per eV and atom and averaged over about 0.1 eV, is highest (1.58) at +1.40 eV. Unaveraged, it is under 0.002, as in a gap or a very light band, from about −3.26 to −1.21 eV."]}, "run_times": {"this_property": ["Our DFT code, r²SCAN single point with density of states, 2 runs (8 atoms, 324 k-points, 1,700-point k-mesh for the density of states): 45 to 58 s each on 16 vCPUs (Intel Xeon).", "Of these, the runs added for the analysis of the shells (methods run: r²SCAN) used 15 vCPU-minutes.", "Of these, the runs added for the analysis of the Fermi level (methods run: r²SCAN) used 12 vCPU-minutes.", "A calculation may also rest on runs that weren't added for it."]}}